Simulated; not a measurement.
{"formula": "NaTiSbO5", "space_group": "C2/c", "property": "spin–orbit splittings at the band edges", "method": {"name": "r²SCAN with spin–orbit coupling", "program": "dft", "known_error": "In our tests on 11 semiconductors with no atom heavier than tellurium, r²SCAN's split-off energies were typically 5% under the measured ones (in Carrier and Wei, arXiv:cond-mat/0403409), while its gaps are usually too narrow, and its spin splittings have had only one test against measurement (Sakano et al., arXiv:1205.3005)."}, "notes": ["The bands, and so the gap, were made self-consistent with spin–orbit coupling, with no atom moved.", "The crystal has an inversion, which with time reversal keeps every level twofold, so no band's spins are split.", "Coordinates of k are in the reciprocal axes of the conventional cell.", "The remaining notes are on the crystal's structure and ground state.", "In a wide-gap oxide of Ti, V, Nb, Ta, Mo or W, the gap in r²SCAN is typically 0 to 15% below the measured edge of absorption, by our tests."], "values": {"r²SCAN_gap_without_the_coupling_eV": 3.33, "r²SCAN_gap_with_the_coupling_eV": 3.33, "valence_top_at": "zone-boundary point k = (0.5, 0.5, 0)", "conduction_bottom_at": "zone-boundary point k = (0, 1, 0)", "valence_spin_splitting_meV": 0, "valence_spin_splitting_coefficient_α_eV_Å": 0, "conduction_spin_splitting_meV": 0, "conduction_spin_splitting_coefficient_α_eV_Å": 0}, "structure": {"cell": {"a": 6.829, "b": 9.169, "c": 7.288, "beta": 113.37}, "sites": [["Na", "4e", 0, 0.3285, 0.25], ["Ti", "4e", 0, 0.6827, 0.25], ["Sb", "4a", 0, 0, 0], ["O", "4e", 0, 0.0772, 0.25], ["O", "8f", 0.1041, 0.1965, 0.6131], ["O", "8f", 0.1996, 0.4378, 0.9206]], "relaxed_in": "r²SCAN", "starting_structure": "a calculated one from the Alexandria database"}, "ground_state": {"method": "r²SCAN", "program": "dft", "energy_above_hull_meV_per_atom": 25, "magnetic_order": "none"}, "notes_on_the_results": {"notes": ["Without the coupling, neither edge is a threefold level that lies clear of the other bands, so no split-off energy is given."]}, "run_times": {"this_property": ["r²SCAN+SOC single point with band energies (16 atoms, 48 k-points, with a search for the band edges over many further k-points): 13 s on 16 vCPUs (Intel Xeon)."]}}